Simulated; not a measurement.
{"material": "amorphous Ga₀.₈Zr₀.₂O₁.₆ on SiGe₃", "family": "amorphous insulators on silicon, germanium and other cubic channels", "design": {"channel": "SiGe3", "host": "Ga", "guest": "Zr", "share": 0.2, "nitrogen": 0}, "what": "one periodic stack of amorphous Ga₀.₈Zr₀.₂O₁.₆ and SiGe₃(001), with two interfaces", "formula": "Ga44Zr11Ge64O104Si24", "method": "A stack is periodic, with two abrupt interfaces on SiGe₃(001), and has no native oxide, interlayer, hydrogen or fixed charge. The insulator has just enough extra anions to take the electrons of the faces' cut bonds. The channel is an unstrained, ordered cell of eight atoms, and not a random alloy. The insulator was melted and quenched between the faces by the learned potential PET-MAD, with every mass set to 25 u, under restraints that keep the channel whole, its back bonds free of anions, the anions apart and the film unpolarised. Then r²SCAN relaxed it for up to about eight steps at one k-point, with the channel's inner planes held, and lined up the two sides by the potentials at their atoms. The insulator's edges are medians over 6 cells of the glass alone, which PET-MAD quenched and r²SCAN relaxed. They are from PBE0 with 1/ε∞ of exact exchange, in one snapshot of PET-MAD's zero-point and 300 K vibrations. The channel's edges are HSE06's at r²SCAN's lattice, with the valence edge raised as spin–orbit coupling raises r²SCAN's. The code is our DFT code, but for the channel's lattice and spin–orbit shift and the glass's ε∞, which are VASP's.", "check_against_measurements": {"summary": "This method failed its check, against internal photoemission from one group on 12 channels and photoemission from seven groups on silicon. Between channels, a change in the insulator's conduction edge over the channel's valence edge was 0.68 eV off (root mean square), where 0.5 was allowed and predicting no change gives 0.70. A change of insulator was 0.69 eV off for electrons, against 0.64, and 0.87 for holes, against 0.92. Without silica, both were about twice as far off as predicting no change. Against internal photoemission, the conduction edges of insulators other than silica lay 0.5 eV too low on silicon, on average, and 0.5 eV too high on germanium. Barriers for holes were 0.7 eV too high on average, and Al₂O₃'s and HfO₂'s on silicon 0.9 to 2.3 eV too high. Nine of the alloy channels weren't compared, SiGe among them. The channel's gap, which the barrier for electrons subtracts, is unchecked, as are the density, the permittivity and the bonds.", "properties": {}}, "caveats": ["The potential feels no long-range field, and it sets where the ions near the interface end up, and so the interface's dipole. Melting eight pairs again in r²SCAN moved their mean barriers by up to 0.7 eV, and the standard errors leave that out.", "A stack has a gap if r²SCAN gives it over 0.3 eV at its one k-point. The others are averaged in, and the mean is unsound if they are the majority.", "By our own rule, a cell is partly crystallised if its cations' strongest Bragg peak is over half a perfect crystal's. Glassy ones have 0.15 to 0.4 of it, and some lie between.", "The hybrid's gaps of these glasses can miss those of real films by about 2 eV either way. Silica's is 9.9 eV against a measured 8.9 (Afanas'ev and Stesmans, 2000)."], "this_stack": {"electron_barrier_ev": 0.809, "hole_barrier_ev": 3.498, "r2scan_gap_at_one_k_point_ev": 0.991}, "mean_of_all_stacks": {"electron_barrier_ev": 0.645, "hole_barrier_ev": 3.663, "percent_with_a_gap": 90.0}, "partly_crystallised": false, "strongest_bragg_peak_of_the_cations": 0.18, "mean_atom_of_the_channel_faces": {"bonds_to_insulator_anions": 2.0, "bonds_to_insulator_cations": 0.062, "bonds_along_the_face": 0.0, "share_with_under_four_bonds": 0.0}, "largest_force_left_ev_angstrom": 0.108, "quench_ps": 14.7, "structure_from_learned_potential": {"lattice_angstrom": [[11.229, 0.0, 0.0], [0.0, 11.229, 0.0], [0.0, 0.0, 33.089]], "sites_fractional": [["Ge", 0.9795, 0.9868, 0.433], ["Ge", 0.2629, 0.2619, 0.431], ["Ge", 0.9945, 0.4968, 0.4161], ["Ge", 0.2671, 0.7666, 0.4243], ["Ge", 0.4735, 0.9839, 0.4254], ["Ge", 0.7696, 0.2769, 0.4236], ["Ge", 0.4865, 0.4825, 0.4236], ["Ge", 0.7731, 0.7778, 0.4197], ["Ge", 0.3709, 0.1307, 0.3833], ["Ge", 0.3694, 0.6204, 0.3816], ["Ge", 0.8748, 0.122, 0.3851], ["Ge", 0.8751, 0.6332, 0.377], ["Si", 0.1328, 0.3705, 0.3821], ["Si", 0.1212, 0.8842, 0.386], ["Si", 0.6291, 0.3794, 0.3806], ["Si", 0.6293, 0.89, 0.3825], ["Si", 0.2468, 0.0015, 0.3418], ["Si", 0.2491, 0.4948, 0.3399], ["Si", 0.7514, 0.0054, 0.3403], ["Si", 0.7486, 0.5029, 0.3388], ["Ge", 0.0025, 0.2475, 0.3415], ["Ge", 0.0084, 0.7583, 0.3397], ["Ge", 0.5019, 0.2517, 0.3406], ["Ge", 0.5045, 0.7526, 0.3419], ["Ge", 0.1264, 0.1236, 0.2969], ["Ge", 0.3736, 0.3764, 0.2969], ["Ge", 0.1264, 0.6236, 0.2969], ["Ge", 0.3736, 0.8764, 0.2969], ["Ge", 0.6264, 0.1236, 0.2969], ["Ge", 0.8736, 0.3764, 0.2969], ["Ge", 0.6264, 0.6236, 0.2969], ["Ge", 0.8736, 0.8764, 0.2969], ["Ge", 0.0014, 0.9986, 0.2536], ["Ge", 0.2486, 0.2514, 0.2536], ["Ge", 0.0014, 0.4986, 0.2536], ["Ge", 0.2486, 0.7514, 0.2536], ["Ge", 0.5014, 0.9986, 0.2536], ["Ge", 0.7486, 0.2514, 0.2536], ["Ge", 0.5014, 0.4986, 0.2536], ["Ge", 0.7486, 0.7514, 0.2536], ["Ge", 0.3736, 0.1236, 0.2112], ["Ge", 0.3736, 0.6236, 0.2112], ["Ge", 0.8736, 0.1236, 0.2112], ["Ge", 0.8736, 0.6236, 0.2112], ["Si", 0.1264, 0.3764, 0.2112], ["Si", 0.1264, 0.8764, 0.2112], ["Si", 0.6264, 0.3764, 0.2112], ["Si", 0.6264, 0.8764, 0.2112], ["Si", 0.2486, 0.9986, 0.1697], ["Si", 0.2486, 0.4986, 0.1697], ["Si", 0.7486, 0.9986, 0.1697], ["Si", 0.7486, 0.4986, 0.1697], ["Ge", 0.0014, 0.2514, 0.1697], ["Ge", 0.0014, 0.7514, 0.1697], ["Ge", 0.5014, 0.2514, 0.1697], ["Ge", 0.5014, 0.7514, 0.1697], ["Ge", 0.1264, 0.1236, 0.1273], ["Ge", 0.3736, 0.3764, 0.1273], ["Ge", 0.1264, 0.6236, 0.1273], ["Ge", 0.3736, 0.8764, 0.1273], ["Ge", 0.6264, 0.1236, 0.1273], ["Ge", 0.8736, 0.3764, 0.1273], ["Ge", 0.6264, 0.6236, 0.1273], ["Ge", 0.8736, 0.8764, 0.1273], ["Ge", 0.0087, 0.9974, 0.0853], ["Ge", 0.2503, 0.2501, 0.0828], ["Ge", 0.0021, 0.5068, 0.0819], ["Ge", 0.2504, 0.7474, 0.0806], ["Ge", 0.5013, 0.0001, 0.0831], ["Ge", 0.7529, 0.2487, 0.085], ["Ge", 0.5059, 0.4999, 0.0823], ["Ge", 0.7525, 0.7453, 0.082], ["Ge", 0.3745, 0.1231, 0.0388], ["Ge", 0.3836, 0.6208, 0.0365], ["Ge", 0.891, 0.1303, 0.0458], ["Ge", 0.8786, 0.628, 0.0342], ["Si", 0.1379, 0.388, 0.0423], ["Si", 0.1277, 0.8841, 0.0396], ["Si", 0.6417, 0.3786, 0.0425], ["Si", 0.6363, 0.8814, 0.0428], ["Si", 0.2803, 0.9698, 0.9979], ["Si", 0.2818, 0.4721, 0.9973], ["Si", 0.7709, 0.0035, 0.0081], ["Si", 0.7841, 0.4646, 0.9972], ["Ge", 0.003, 0.271, 0.003], ["Ge", 0.9751, 0.8026, 0.9947], ["Ge", 0.4981, 0.2701, 0.0025], ["Ge", 0.5007, 0.7766, 0.9951], ["O", 0.6915, 0.6857, 0.452], ["O", 0.9321, 0.9959, 0.8043], ["Zr", 0.1522, 0.2348, 0.9068], ["Ga", 0.8556, 0.325, 0.8858], ["O", 0.452, 0.9442, 0.7822], ["O", 0.7818, 0.7543, 0.6985], ["O", 0.6828, 0.1017, 0.8233], ["O", 0.2046, 0.127, 0.5512], ["Ga", 0.2909, 0.8367, 0.5995], ["O", 0.9458, 0.8847, 0.6546], ["O", 0.7246, 0.2568, 0.5608], ["O", 0.6013, 0.8761, 0.8389], ["O", 0.6031, 0.3066, 0.7751], ["O", 0.7298, 0.863, 0.7682], ["Ga", 0.6647, 0.1436, 0.9313], ["O", 0.5545, 0.3263, 0.62], ["Ga", 0.9491, 0.7674, 0.6953], ["Ga", 0.6788, 0.8813, 0.7136], ["O", 0.9335, 0.5994, 0.6771], ["Ga", 0.832, 0.0841, 0.849], ["O", 0.8324, 0.9401, 0.8785], ["O", 0.6024, 0.306, 0.874], ["Ga", 0.6122, 0.7145, 0.5795], ["Ga", 0.2367, 0.4157, 0.721], ["Ga", 0.4752, 0.1781, 0.6145], ["O", 0.5348, 0.8068, 0.6991], ["O", 0.0902, 0.2138, 0.9629], ["O", 0.4854, 0.2382, 0.5039], ["Ga", 0.0748, 0.1681, 0.5143], ["O", 0.0328, 0.5368, 0.465], ["O", 0.937, 0.333, 0.6946], ["O", 0.0048, 0.3103, 0.5164], ["O", 0.8071, 0.7383, 0.92], ["O", 0.2803, 0.7211, 0.8996], ["Ga", 0.3515, 0.8619, 0.9181], ["Ga", 0.5795, 0.1952, 0.7313], ["O", 0.0178, 0.042, 0.7157], ["Ga", 0.9576, 0.4846, 0.7162], ["O", 0.4521, 0.0627, 0.6533], ["O", 0.172, 0.932, 0.6185], ["Ga", 0.1786, 0.7023, 0.8529], ["O", 0.6156, 0.5567, 0.6875], ["Ga", 0.4798, 0.3435, 0.9087], ["O", 0.2755, 0.9746, 0.949], ["O", 0.4659, 0.5077, 0.9047], ["O", 0.8769, 0.8697, 0.4463], ["O", 0.4267, 0.9947, 0.4755], ["O", 0.4793, 0.6785, 0.5375], ["O", 0.7111, 0.5086, 0.9578], ["Zr", 0.3566, 0.5855, 0.784], ["O", 0.4974, 0.8058, 0.9398], ["Ga", 0.0438, 0.2024, 0.6968], ["O", 0.8868, 0.3841, 0.435], ["O", 0.6058, 0.0072, 0.9111], ["O", 0.3612, 0.4365, 0.5474], ["Zr", 0.8386, 0.5657, 0.815], ["O", 0.8614, 0.7347, 0.831], ["O", 0.1953, 0.2696, 0.7036], ["O", 0.6647, 0.3135, 0.7031], ["O", 0.2667, 0.6978, 0.5685], ["Zr", 0.6682, 0.8554, 0.8945], ["Zr", 0.3214, 0.3295, 0.8284], ["O", 0.3337, 0.9144, 0.5489], ["O", 0.3924, 0.8552, 0.4103], ["Zr", 0.9571, 0.8024, 0.8917], ["Ga", 0.3128, 0.1551, 0.6814], ["Zr", 0.3652, 0.0902, 0.5226], ["O", 0.6325, 0.5439, 0.57], ["O", 0.6966, 0.1007, 0.9836], ["Ga", 0.678, 0.3959, 0.5893], ["Ga", 0.8365, 0.146, 0.5852], ["O", 0.2765, 0.4198, 0.7757], ["O", 0.345, 0.9284, 0.865], ["O", 0.9742, 0.7463, 0.7549], ["Ga", 0.4265, 0.3883, 0.5015], ["O", 0.231, 0.5195, 0.8616], ["Ga", 0.643, 0.1913, 0.5143], ["Ga", 0.666, 0.9303, 0.5496], ["O", 0.7783, 0.4373, 0.6323], ["O", 0.4237, 0.5604, 0.6259], ["O", 0.3243, 0.2952, 0.8949], ["Zr", 0.4416, 0.655, 0.6878], ["Ga", 0.3435, 0.772, 0.5221], ["Ga", 0.1171, 0.0778, 0.5964], ["O", 0.0345, 0.6386, 0.8761], ["O", 0.6382, 0.0465, 0.7388], ["O", 0.4141, 0.1729, 0.7302], ["O", 0.5455, 0.2515, 0.9498], ["O", 0.0151, 0.3639, 0.9013], ["O", 0.7436, 0.7356, 0.6166], ["Ga", 0.5164, 0.9098, 0.6473], ["O", 0.3675, 0.3838, 0.4456], ["Ga", 0.0476, 0.0596, 0.7696], ["Ga", 0.0155, 0.2993, 0.8086], ["O", 0.228, 0.5176, 0.9546], ["Ga", 0.4222, 0.4043, 0.644], ["O", 0.6985, 0.7698, 0.5341], ["O", 0.1105, 0.5275, 0.7289], ["Ga", 0.5408, 0.5686, 0.8505], ["Zr", 0.7613, 0.6114, 0.658], ["Ga", 0.3404, 0.0378, 0.7553], ["Ga", 0.1422, 0.6991, 0.7424], ["Ga", 0.1955, 0.9848, 0.8467], ["O", 0.986, 0.116, 0.5654], ["Ga", 0.07, 0.481, 0.8669], ["O", 0.1024, 0.8521, 0.8546], ["O", 0.889, 0.2392, 0.8375], ["O", 0.2036, 0.6907, 0.7973], ["O", 0.2391, 0.203, 0.4796], ["O", 0.376, 0.8674, 0.0095], ["Ga", 0.8007, 0.9, 0.6309], ["Zr", 0.6677, 0.609, 0.505], ["Ga", 0.8817, 0.8421, 0.7883], ["O", 0.8571, 0.9105, 0.984], ["Ga", 0.7912, 0.3034, 0.6664], ["O", 0.7844, 0.986, 0.584], ["Ga", 0.5812, 0.2345, 0.8255], ["O", 0.8035, 0.5072, 0.5104], ["Zr", 0.6412, 0.4683, 0.7468], ["O", 0.2589, 0.014, 0.7066], ["O", 0.1123, 0.1224, 0.6505], ["O", 0.4452, 0.4598, 0.8245], ["Ga", 0.9335, 0.4292, 0.4925], ["O", 0.1484, 0.2911, 0.8417], ["O", 0.3839, 0.374, 0.9856], ["O", 0.5051, 0.5842, 0.7506], ["O", 0.7221, 0.26, 0.4723], ["O", 0.0341, 0.0508, 0.4766], ["O", 0.4312, 0.6897, 0.8293], ["O", 0.6773, 0.9526, 0.6624], ["O", 0.4813, 0.108, 0.5669], ["O", 0.0326, 0.2221, 0.7628], ["O", 0.4217, 0.1917, 0.8193], ["O", 0.3742, 0.4607, 0.6941], ["O", 0.5599, 0.8693, 0.5914], ["O", 0.9919, 0.4615, 0.8165], ["Ga", 0.1146, 0.9549, 0.6748], ["O", 0.3886, 0.7958, 0.6425], ["O", 0.2694, 0.7382, 0.4757], ["O", 0.832, 0.1745, 0.6389], ["Ga", 0.7441, 0.588, 0.9122], ["O", 0.3433, 0.2599, 0.6375], ["O", 0.803, 0.182, 0.9046], ["Ga", 0.3819, 0.5778, 0.5716], ["O", 0.1158, 0.7967, 0.6975], ["O", 0.2022, 0.0279, 0.7918], ["Ga", 0.4429, 0.8519, 0.8282], ["O", 0.8862, 0.3692, 0.9829], ["O", 0.6602, 0.0336, 0.5094], ["O", 0.8165, 0.4844, 0.8748], ["O", 0.3072, 0.6693, 0.729], ["Ga", 0.6267, 0.9779, 0.7905], ["O", 0.6317, 0.6645, 0.8816], ["O", 0.6663, 0.535, 0.8085], ["O", 0.5335, 0.4996, 0.476], ["O", 0.1247, 0.084, 0.8821], ["O", 0.0341, 0.8024, 0.9453], ["Ga", 0.3129, 0.5621, 0.9101], ["O", 0.8266, 0.5046, 0.7525]]}, "structure_after_r2scan": {"lattice_angstrom": [[11.229, 0.0, 0.0], [0.0, 11.229, 0.0], [0.0, 0.0, 33.089]], "sites_fractional": [["Ge", 0.9729, 0.9816, 0.4316], ["Ge", 0.26, 0.2587, 0.4278], ["Ge", 0.9902, 0.4925, 0.4166], ["Ge", 0.2624, 0.7634, 0.4215], ["Ge", 0.4686, 0.9796, 0.425], ["Ge", 0.7625, 0.2746, 0.423], ["Ge", 0.4808, 0.4807, 0.4224], ["Ge", 0.7696, 0.7722, 0.4193], ["Ge", 0.3708, 0.1274, 0.3825], ["Ge", 0.3663, 0.6181, 0.3804], ["Ge", 0.8689, 0.1202, 0.3852], ["Ge", 0.8737, 0.6302, 0.3773], ["Si", 0.1274, 0.3691, 0.3819], ["Si", 0.1183, 0.8835, 0.3858], ["Si", 0.626, 0.3794, 0.3805], ["Si", 0.628, 0.887, 0.383], ["Si", 0.2455, 0.9995, 0.3411], ["Si", 0.2466, 0.4915, 0.3391], ["Si", 0.7488, 0.0025, 0.3398], ["Si", 0.7477, 0.5017, 0.3384], ["Ge", 0.9987, 0.2454, 0.341], ["Ge", 0.0066, 0.7567, 0.3393], ["Ge", 0.5011, 0.2509, 0.3398], ["Ge", 0.5031, 0.7519, 0.3417], ["Ge", 0.1264, 0.1236, 0.2969], ["Ge", 0.3736, 0.3764, 0.2969], ["Ge", 0.1264, 0.6236, 0.2969], ["Ge", 0.3736, 0.8764, 0.2969], ["Ge", 0.6264, 0.1236, 0.2969], ["Ge", 0.8736, 0.3764, 0.2969], ["Ge", 0.6264, 0.6236, 0.2969], ["Ge", 0.8736, 0.8764, 0.2969], ["Ge", 0.0014, 0.9986, 0.2536], ["Ge", 0.2486, 0.2514, 0.2536], ["Ge", 0.0014, 0.4986, 0.2536], ["Ge", 0.2486, 0.7514, 0.2536], ["Ge", 0.5014, 0.9986, 0.2536], ["Ge", 0.7486, 0.2514, 0.2536], ["Ge", 0.5014, 0.4986, 0.2536], ["Ge", 0.7486, 0.7514, 0.2536], ["Ge", 0.3736, 0.1236, 0.2112], ["Ge", 0.3736, 0.6236, 0.2112], ["Ge", 0.8736, 0.1236, 0.2112], ["Ge", 0.8736, 0.6236, 0.2112], ["Si", 0.1264, 0.3764, 0.2112], ["Si", 0.1264, 0.8764, 0.2112], ["Si", 0.6264, 0.3764, 0.2112], ["Si", 0.6264, 0.8764, 0.2112], ["Si", 0.2486, 0.9986, 0.1697], ["Si", 0.2486, 0.4986, 0.1697], ["Si", 0.7486, 0.9986, 0.1697], ["Si", 0.7486, 0.4986, 0.1697], ["Ge", 0.0014, 0.2514, 0.1697], ["Ge", 0.0014, 0.7514, 0.1697], ["Ge", 0.5014, 0.2514, 0.1697], ["Ge", 0.5014, 0.7514, 0.1697], ["Ge", 0.1264, 0.1236, 0.1273], ["Ge", 0.3736, 0.3764, 0.1273], ["Ge", 0.1264, 0.6236, 0.1273], ["Ge", 0.3736, 0.8764, 0.1273], ["Ge", 0.6264, 0.1236, 0.1273], ["Ge", 0.8736, 0.3764, 0.1273], ["Ge", 0.6264, 0.6236, 0.1273], ["Ge", 0.8736, 0.8764, 0.1273], ["Ge", 0.0046, 0.9993, 0.0855], ["Ge", 0.2484, 0.2504, 0.0834], ["Ge", 0.9991, 0.5079, 0.0821], ["Ge", 0.2478, 0.7481, 0.0808], ["Ge", 0.4977, 0.0003, 0.0827], ["Ge", 0.7495, 0.25, 0.0853], ["Ge", 0.5029, 0.5001, 0.0826], ["Ge", 0.7495, 0.7458, 0.0822], ["Ge", 0.3666, 0.1219, 0.0379], ["Ge", 0.3754, 0.6168, 0.0364], ["Ge", 0.8816, 0.1272, 0.0456], ["Ge", 0.8709, 0.6254, 0.0339], ["Si", 0.1303, 0.3837, 0.0431], ["Si", 0.119, 0.881, 0.0398], ["Si", 0.6335, 0.3757, 0.0421], ["Si", 0.6292, 0.8775, 0.0424], ["Si", 0.2692, 0.9671, 0.9986], ["Si", 0.2705, 0.4687, 0.998], ["Si", 0.7623, 0.999, 0.0079], ["Si", 0.7739, 0.4627, 0.9976], ["Ge", 0.9931, 0.2691, 0.0043], ["Ge", 0.9661, 0.7983, 0.9953], ["Ge", 0.4866, 0.2698, 0.0024], ["Ge", 0.4879, 0.7733, 0.9954], ["O", 0.6896, 0.6789, 0.4522], ["O", 0.9, 0.985, 0.8031], ["Zr", 0.1244, 0.2274, 0.9056], ["Ga", 0.8247, 0.3167, 0.8836], ["O", 0.4188, 0.9337, 0.7812], ["O", 0.7459, 0.7412, 0.6975], ["O", 0.6513, 0.0929, 0.8219], ["O", 0.1764, 0.1184, 0.55], ["Ga", 0.2576, 0.8283, 0.5965], ["O", 0.9106, 0.8735, 0.655], ["O", 0.6997, 0.249, 0.5606], ["O", 0.5701, 0.868, 0.838], ["O", 0.569, 0.2965, 0.7736], ["O", 0.6976, 0.8536, 0.7671], ["Ga", 0.6402, 0.1303, 0.9316], ["O", 0.5209, 0.3168, 0.6178], ["Ga", 0.9136, 0.7542, 0.6949], ["Ga", 0.6423, 0.8677, 0.7126], ["O", 0.8982, 0.5886, 0.6759], ["Ga", 0.8, 0.0763, 0.8482], ["O", 0.8032, 0.932, 0.8776], ["O", 0.5696, 0.303, 0.8713], ["Ga", 0.5773, 0.7082, 0.5769], ["Ga", 0.2043, 0.4056, 0.7201], ["Ga", 0.4396, 0.169, 0.6118], ["O", 0.4979, 0.7953, 0.6981], ["O", 0.0729, 0.2113, 0.9623], ["O", 0.4712, 0.2347, 0.5028], ["Ga", 0.0404, 0.1552, 0.5167], ["O", 0.0262, 0.5304, 0.4661], ["O", 0.9038, 0.3207, 0.6937], ["O", 0.9923, 0.3047, 0.517], ["O", 0.7797, 0.7319, 0.9191], ["O", 0.2553, 0.7133, 0.8989], ["Ga", 0.3282, 0.8529, 0.9182], ["Ga", 0.5455, 0.185, 0.7299], ["O", 0.9859, 0.0317, 0.7149], ["Ga", 0.924, 0.4729, 0.7145], ["O", 0.4148, 0.0521, 0.6502], ["O", 0.1382, 0.9197, 0.6174], ["Ga", 0.1503, 0.6932, 0.8526], ["O", 0.5812, 0.5464, 0.685], ["Ga", 0.4522, 0.3341, 0.9087], ["O", 0.2578, 0.9673, 0.9496], ["O", 0.4376, 0.4985, 0.9034], ["O", 0.8748, 0.8625, 0.4457], ["O", 0.4189, 0.991, 0.4754], ["O", 0.449, 0.6713, 0.5384], ["O", 0.7001, 0.5001, 0.9574], ["Zr", 0.3261, 0.5779, 0.7827], ["O", 0.4755, 0.794, 0.9395], ["Ga", 0.0121, 0.1916, 0.696], ["O", 0.8812, 0.3795, 0.4351], ["O", 0.5771, 0.9962, 0.9113], ["O", 0.3385, 0.4282, 0.5445], ["Zr", 0.8066, 0.5575, 0.8128], ["O", 0.8284, 0.7251, 0.8304], ["O", 0.163, 0.2595, 0.7025], ["O", 0.6307, 0.3029, 0.7017], ["O", 0.2329, 0.6891, 0.5658], ["Zr", 0.6398, 0.8452, 0.8933], ["Zr", 0.2911, 0.3221, 0.8275], ["O", 0.3002, 0.9077, 0.5462], ["O", 0.3945, 0.8462, 0.4119], ["Zr", 0.9308, 0.7965, 0.8922], ["Ga", 0.2785, 0.1433, 0.6795], ["Zr", 0.3396, 0.0871, 0.5187], ["O", 0.6115, 0.536, 0.5684], ["O", 0.6875, 0.0943, 0.9824], ["Ga", 0.6468, 0.3866, 0.5882], ["Ga", 0.8053, 0.1352, 0.5855], ["O", 0.2452, 0.4118, 0.7745], ["O", 0.317, 0.92, 0.8649], ["O", 0.9387, 0.7311, 0.7546], ["Ga", 0.4115, 0.3844, 0.4993], ["O", 0.1985, 0.5108, 0.8622], ["Ga", 0.6271, 0.1871, 0.5115], ["Ga", 0.6384, 0.9248, 0.548], ["O", 0.7459, 0.4249, 0.6321], ["O", 0.3886, 0.5499, 0.6242], ["O", 0.2965, 0.2872, 0.8939], ["Zr", 0.4077, 0.6445, 0.6857], ["Ga", 0.3157, 0.765, 0.5203], ["Ga", 0.0907, 0.0676, 0.5955], ["O", 0.0044, 0.6321, 0.8758], ["O", 0.6025, 0.0359, 0.7377], ["O", 0.3805, 0.1611, 0.7281], ["O", 0.5258, 0.2434, 0.9489], ["O", 0.9834, 0.3543, 0.8997], ["O", 0.7055, 0.7277, 0.616], ["Ga", 0.4826, 0.9007, 0.6445], ["O", 0.361, 0.3825, 0.443], ["Ga", 0.0158, 0.0491, 0.7689], ["Ga", 0.9863, 0.2917, 0.8073], ["O", 0.2097, 0.5133, 0.9562], ["Ga", 0.3892, 0.3942, 0.6423], ["O", 0.6703, 0.7642, 0.5333], ["O", 0.0763, 0.5158, 0.7277], ["Ga", 0.5114, 0.5583, 0.8497], ["Zr", 0.7266, 0.5998, 0.6557], ["Ga", 0.3076, 0.0263, 0.7537], ["Ga", 0.1086, 0.6867, 0.7418], ["Ga", 0.1674, 0.9762, 0.8463], ["O", 0.9556, 0.1059, 0.5659], ["Ga", 0.0363, 0.4745, 0.8665], ["O", 0.0746, 0.8429, 0.8537], ["O", 0.8589, 0.2306, 0.8356], ["O", 0.1722, 0.6803, 0.7966], ["O", 0.2389, 0.1977, 0.476], ["O", 0.3681, 0.868, 0.0097], ["Ga", 0.7661, 0.8889, 0.6306], ["Zr", 0.6597, 0.6013, 0.5043], ["Ga", 0.8489, 0.8314, 0.7878], ["O", 0.8505, 0.9072, 0.9841], ["Ga", 0.7578, 0.2911, 0.6656], ["O", 0.755, 0.9761, 0.5841], ["Ga", 0.5491, 0.225, 0.8242], ["O", 0.7961, 0.5032, 0.5117], ["Zr", 0.6072, 0.4578, 0.7453], ["O", 0.226, 0.0015, 0.7052], ["O", 0.0815, 0.1115, 0.6497], ["O", 0.4125, 0.4536, 0.8231], ["Ga", 0.9237, 0.4243, 0.4923], ["O", 0.1188, 0.2818, 0.8403], ["O", 0.3732, 0.3728, 0.9844], ["O", 0.4728, 0.5749, 0.7486], ["O", 0.7142, 0.2586, 0.4721], ["O", 0.0253, 0.0438, 0.4763], ["O", 0.402, 0.6808, 0.8279], ["O", 0.6414, 0.9408, 0.6618], ["O", 0.4516, 0.1, 0.5644], ["O", 0.0032, 0.2115, 0.762], ["O", 0.3894, 0.1833, 0.8179], ["O", 0.3407, 0.4498, 0.6925], ["O", 0.5291, 0.8653, 0.5889], ["O", 0.961, 0.4539, 0.8154], ["Ga", 0.0797, 0.9427, 0.6739], ["O", 0.3575, 0.7854, 0.6393], ["O", 0.2558, 0.726, 0.4725], ["O", 0.8001, 0.1608, 0.6394], ["Ga", 0.719, 0.5803, 0.9111], ["O", 0.3093, 0.2503, 0.6358], ["O", 0.7708, 0.1734, 0.9016], ["Ga", 0.3471, 0.5689, 0.5697], ["O", 0.0802, 0.7857, 0.6975], ["O", 0.1707, 0.017, 0.791], ["Ga", 0.4118, 0.843, 0.8274], ["O", 0.8767, 0.367, 0.9846], ["O", 0.6521, 0.0302, 0.5087], ["O", 0.7863, 0.476, 0.8726], ["O", 0.2724, 0.6575, 0.7275], ["Ga", 0.5946, 0.9684, 0.7894], ["O", 0.605, 0.6538, 0.8803], ["O", 0.6344, 0.5252, 0.8066], ["O", 0.5238, 0.4961, 0.4755], ["O", 0.0962, 0.0745, 0.8819], ["O", 0.0144, 0.7909, 0.9444], ["Ga", 0.2854, 0.5542, 0.9098], ["O", 0.7927, 0.4926, 0.7508]]}, "definitions": "The barrier for holes is the channel's valence edge less the insulator's, and that for electrons is the insulator's conduction edge less the channel's. By our own rule, the glass's valence edge passes over one filled level for every 20 anions, which in oxides usually puts it 0.2 to 0.7 eV under the highest, and with nitrogen can put it further. Its conduction edge passes over up to as many empty levels that are spread over fewer than ten atoms.", "run_times": ["r²SCAN and HSE06 on the channel's crystal in our DFT code (8 atoms): 227 s on 16 vCPUs (AMD EPYC).", "melt, quench and vibrations of the glass with PET-MAD, 6 runs (117 atoms): 2,547 to 2,969 s each on 4 vCPUs (AMD EPYC).", "r²SCAN relaxation of the glass in our DFT code, 6 runs (117 atoms): 190 to 483 s each on 16 vCPUs (AMD EPYC, Intel Xeon).", "levels of the glass in our DFT code, once with HSE06 and twice with dielectric-dependent PBE0, 6 runs (117 atoms): 322 to 690 s each on 16 vCPUs (AMD EPYC, Intel Xeon).", "melt and quench of the insulator on the channel with PET-MAD, 10 runs (247 atoms): 619 to 1,587 s each on 16 vCPUs (AMD EPYC, Intel Xeon).", "r²SCAN relaxation of the stack in our DFT code, 10 runs (247 atoms): 268 to 1,060 s each on 16 vCPUs (Intel Xeon)."]}